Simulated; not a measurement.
{"material": "amorphous SiO₂/largely crystalline HfO₂ with an oxide layer of 75% Zr and 25% Lu", "family": "dipole layers between amorphous silica and largely crystalline hafnia", "design": {"dopant": "Zr", "codopant": "Lu", "share": 25}, "added_cations_1e14_per_cm2": {"Lu": 1.81, "Zr": 5.44}, "method": "Learned potentials made this structure. NEP89 quenched the two films, and PET-MAD relaxed them, and then, with every mass set to 25 u, melted the middle of the stack at 5000 K, held it at 3200 K for 4.5 ps, cooled it to 1400 K in 9 ps and then to 100 K, and relaxed it. r²SCAN at 500 eV (PAW, Γ point, dipole correction) then relaxed it for up to 12 steps, towards 0.12 eV/Å. Atoms tagged 0 stayed where the potentials put them, and those tagged 2 moved as one body. The undoped stacks' and crystalline oxides' values were calculated beforehand in the DFT code, with the same PAW files. A threshold shift is the vacuum step of a blank, which is the same stack with a layer of HfO₂, less this stack's.", "check_against_measurements": "This method missed its check: for six elements, differences between mean shifts were 0.32 V off, where 0.25 was allowed and predicting no change gives 0.44. That supports a large change's direction, and not its size. The other quantities are unchecked. No measured shift was compared for Lu. No measured shift was compared for Zr.", "limits": "There is no silicon channel, gate metal or fixed charge, and the layer was put at the interface by hand. The potentials have no explicit long-range electrostatics. PET-MAD's energies favour large dipoles more than r²SCAN's do, so it probably exaggerates differences between layers. The slab's free faces can set its gap. The melt's height is fixed by an assumed volume for each oxide, which the added thickness mostly repeats.", "note": "This is one small glass. Its step scatters from glass to glass by 0.6 to 1.2 V, depending on the layer, so only the mean of many is a prediction. A state's shares are as the DFT code divides it among the atoms, and another division would give other shares.", "zero_of_the_shifts": "The blank only adds HfO₂ to HfO₂, which should shift nothing, yet its vacuum step lies 0.26 ± 0.05 V from that of the stack with no layer, for an unknown cause. So the zero of these shifts is unsure by about that much, and those from the blank were mostly more negative than the measured ones. This layer's mean shift is negative from the blank and positive from the stack with no layer, so the calculation doesn't show which way it moves a threshold.", "threshold_shift_of_all_cells_V": {"mean": -0.093, "standard_error": 0.061, "cells": 127, "mean_from_the_stack_with_no_layer": 0.165}, "r2SCAN": {"vacuum_step_hafnia_less_silica_eV": 0.436, "slab_gap_eV": 4.174, "highest_filled_state_shares": {"Si": 0.0, "O": 0.95, "Hf": 0.05, "Zr": 0.01, "Lu": 0.0}, "lowest_empty_state_shares": {"Si": 0.02, "O": 0.34, "Hf": 0.09, "Zr": 0.55, "Lu": 0.0}, "threshold_shift_V": -0.832, "largest_force_left_eV_per_angstrom": 0.091, "dopants": {"Lu": {"effective_coordination_number": 4.84, "oxygen_bond_angstrom": 2.185, "share_of_its_oxygens_on_Si": 0.5, "share_of_its_oxygens_on_Hf": 0.62}, "Zr": {"effective_coordination_number": 5.27, "oxygen_bond_angstrom": 2.091, "share_of_its_oxygens_on_Si": 0.38, "share_of_its_oxygens_on_Hf": 0.76}}, "Si_O_Si_bridges": 40, "oxygens_on_one_Si": 17, "O_O_bonds": 0}, "structure_from_the_learned_potentials": {"cell_angstrom": [10.5, 10.5, 30.0], "elements": "Si O O Si Si Si Si O O Si Si O Si O O O O O O Si O O Si O O O O Si O Si O Si O O O O O O Si O O O Si O Si O Si Si O Si O Si Si O O Si O O O O O O O Si O Si O O O O O O O O O O Hf O O O O O O Hf Hf O Hf Hf Hf Hf O Hf O O Hf Hf Hf O O O O O O Hf Hf O O O O O O O Hf O O Hf O O O O O Hf O Hf O O O O O O O Hf O Hf O Hf Hf O O O Hf O Hf Hf O Zr O O O O Zr O Zr O O Zr O O O O O O Lu Lu Zr O Zr", "tags": "11100111110010101000110110011010100010101011100001110010100110110111010111121121121111111211121121112122112111212211122121112212122112112111221111111111111111111111111", "positions_angstrom": [[6.037, 0.462, 17.314], [4.051, 4.384, 10.738], [3.541, 2.108, 14.942], [3.596, 3.694, 6.528], [5.059, 10.08, 8.348], [9.148, 3.567, 11.825], [3.412, 5.669, 14.699], [1.438, 0.371, 10.841], [8.337, 2.454, 14.865], [1.548, 7.399, 11.434], [6.963, 6.134, 8.116], [6.933, 4.547, 8.406], [0.061, 9.99, 11.016], [4.485, 0.013, 5.138], [0.959, 7.043, 12.899], [4.47, 0.942, 7.652], [0.124, 4.222, 11.419], [0.477, 1.61, 7.795], [4.698, 9.013, 7.2], [1.615, 8.083, 6.987], [4.08, 5.669, 13.212], [10.144, 5.747, 9.264], [4.222, 6.594, 6.481], [0.981, 1.96, 15.406], [8.217, 3.55, 10.536], [10.227, 4.294, 7.137], [6.672, 10.283, 8.515], [4.284, 9.114, 11.17], [2.646, 2.137, 12.404], [5.058, 1.201, 6.135], [5.296, 3.363, 12.79], [3.952, 9.093, 5.737], [9.899, 10.45, 9.583], [4.401, 7.62, 5.2], [2.312, 8.982, 5.778], [0.42, 6.954, 6.915], [2.143, 4.672, 14.6], [8.428, 6.353, 7.413], [4.276, 3.256, 9.579], [5.656, 6.439, 7.224], [2.981, 8.224, 11.607], [4.059, 3.789, 8.076], [2.756, 1.18, 11.111], [3.291, 1.993, 9.85], [7.234, 3.253, 9.301], [4.502, 2.638, 5.684], [7.608, 0.792, 7.616], [0.862, 3.185, 7.612], [8.03, 2.126, 8.487], [6.746, 7.122, 11.123], [5.614, 7.535, 15.306], [0.776, 4.915, 10.064], [9.959, 5.845, 7.654], [2.048, 3.235, 6.512], [8.172, 7.329, 11.83], [10.395, 0.1, 8.049], [6.853, 7.02, 9.493], [1.39, 3.783, 9.039], [3.802, 5.15, 5.88], [4.288, 9.448, 9.599], [4.026, 0.206, 11.66], [8.996, 0.065, 7.187], [2.623, 7.056, 15.105], [4.888, 4.777, 12.107], [0.916, 9.347, 7.788], [8.493, 4.071, 14.561], [5.795, 2.689, 9.786], [6.097, 5.724, 11.623], [6.688, 1.162, 6.3], [1.815, 6.057, 10.565], [2.917, 7.122, 7.396], [0.388, 8.362, 10.777], [1.093, 0.715, 20.534], [1.603, 3.266, 20.063], [9.219, 9.984, 20.129], [6.824, 0.246, 24.862], [6.389, 6.159, 16.506], [7.054, 10.08, 16.333], [8.754, 6.022, 23.222], [3.634, 7.647, 21.369], [5.82, 4.832, 17.985], [10.018, 3.982, 22.481], [9.502, 0.163, 15.03], [8.392, 0.716, 13.532], [3.291, 8.61, 19.694], [3.542, 2.397, 17.851], [2.71, 1.467, 19.477], [9.235, 6.886, 18.887], [0.133, 2.372, 21.46], [5.351, 5.822, 23.732], [9.305, 7.5, 21.036], [5.741, 2.374, 21.779], [6.769, 8.28, 20.777], [3.664, 9.414, 23.69], [7.182, 10.144, 20.218], [10.415, 5.917, 21.934], [7.69, 7.6, 22.516], [3.979, 2.34, 20.742], [9.096, 3.259, 17.51], [5.671, 8.367, 11.562], [6.736, 4.824, 24.706], [10.025, 7.738, 15.015], [0.456, 7.523, 22.986], [5.584, 9.865, 23.672], [5.744, 6.034, 20.003], [7.802, 7.486, 17.186], [7.498, 2.689, 22.772], [10.211, 8.395, 17.785], [1.233, 8.597, 20.037], [6.239, 6.125, 21.977], [2.076, 2.486, 22.607], [9.407, 2.971, 19.965], [2.828, 0.557, 22.434], [6.149, 7.893, 23.842], [1.824, 4.731, 17.438], [8.894, 9.006, 16.266], [6.56, 1.967, 17.543], [6.469, 0.278, 22.055], [4.71, 4.109, 22.709], [3.943, 9.701, 13.954], [3.597, 6.554, 24.234], [3.012, 4.076, 21.596], [3.81, 4.969, 19.85], [0.35, 10.085, 18.79], [8.632, 9.28, 23.133], [9.976, 0.814, 22.577], [4.371, 5.254, 15.959], [8.988, 2.41, 24.811], [7.858, 9.048, 14.098], [1.924, 5.648, 22.199], [4.544, 1.3, 23.258], [0.202, 4.037, 18.596], [7.489, 5.025, 15.369], [8.266, 0.938, 23.692], [9.611, 2.171, 12.519], [10.318, 9.262, 21.853], [8.39, 4.065, 23.907], [2.545, 10.214, 18.323], [6.979, 1.684, 20.165], [6.201, 3.971, 20.45], [2.547, 7.681, 22.99], [1.542, 9.612, 22.738], [9.754, 1.731, 16.411], [2.139, 8.823, 14.172], [9.156, 10.075, 11.951], [7.4, 3.241, 18.983], [9.267, 0.161, 17.547], [0.922, 1.584, 17.914], [8.318, 4.369, 12.958], [4.724, 0.176, 16.355], [5.795, 9.391, 14.814], [9.945, 5.665, 17.497], [3.752, 4.4, 17.893], [3.615, 10.366, 20.689], [0.745, 9.585, 12.968], [2.606, 1.0, 16.396], [0.006, 5.561, 19.917], [7.663, 5.782, 19.345], [4.614, 7.334, 18.818], [6.352, 0.694, 13.618], [1.753, 9.823, 15.765], [10.078, 4.363, 14.795], [1.172, 3.091, 13.708], [0.651, 5.939, 15.773], [4.536, 1.634, 13.4], [5.914, 10.136, 18.698], [9.531, 8.211, 13.048]]}, "structure_after_r2SCAN": {"cell_angstrom": [10.5, 10.5, 30.0], "elements": "Si O O Si Si Si Si O O Si Si O Si O O O O O O Si O O Si O O O O Si O Si O Si O O O O O O Si O O O Si O Si O Si Si O Si O Si Si O O Si O O O O O O O Si O Si O O O O O O O O O O Hf O O O O O O Hf Hf O Hf Hf Hf Hf O Hf O O Hf Hf Hf O O O O O O Hf Hf O O O O O O O Hf O O Hf O O O O O Hf O Hf O O O O O O O Hf O Hf O Hf Hf O O O Hf O Hf Hf O Zr O O O O Zr O Zr O O Zr O O O O O O Lu Lu Zr O Zr", "tags": "11100111110010101000110110011010100010101011100001110010100110110111010111121121121111111211121121112122112111212211122121112212122112112111221111111111111111111111111", "positions_angstrom": [[6.282, 0.308, 17.269], [4.134, 4.433, 10.729], [3.874, 2.034, 14.964], [3.596, 3.694, 6.528], [5.059, 10.08, 8.348], [9.193, 3.567, 11.823], [3.603, 5.639, 14.707], [1.558, 0.38, 10.763], [8.592, 2.41, 14.871], [1.667, 7.387, 11.375], [6.963, 6.134, 8.116], [6.933, 4.547, 8.406], [0.21, 9.97, 11.031], [4.485, 0.013, 5.138], [1.107, 7.038, 12.847], [4.47, 0.942, 7.652], [0.159, 4.261, 11.421], [0.477, 1.61, 7.795], [4.698, 9.013, 7.2], [1.615, 8.083, 6.987], [4.262, 5.67, 13.215], [10.162, 5.759, 9.262], [4.222, 6.594, 6.481], [1.23, 1.933, 15.316], [8.26, 3.588, 10.529], [10.227, 4.294, 7.137], [6.672, 10.283, 8.515], [4.395, 9.105, 11.178], [2.759, 2.106, 12.443], [5.058, 1.201, 6.135], [5.44, 3.355, 12.717], [3.952, 9.093, 5.737], [9.975, 10.448, 9.607], [4.401, 7.62, 5.2], [2.312, 8.982, 5.778], [0.42, 6.954, 6.915], [2.337, 4.636, 14.59], [8.428, 6.353, 7.413], [4.325, 3.287, 9.584], [5.656, 6.439, 7.224], [3.111, 8.18, 11.587], [4.059, 3.789, 8.076], [2.854, 1.182, 11.128], [3.353, 2.03, 9.878], [7.267, 3.266, 9.31], [4.502, 2.638, 5.684], [7.608, 0.792, 7.616], [0.862, 3.185, 7.612], [8.03, 2.126, 8.487], [6.846, 7.125, 11.094], [5.849, 7.465, 15.328], [0.8, 4.928, 10.052], [9.959, 5.845, 7.654], [2.048, 3.235, 6.512], [8.29, 7.308, 11.763], [10.395, 0.1, 8.049], [6.877, 7.048, 9.463], [1.39, 3.783, 9.039], [3.802, 5.15, 5.88], [4.335, 9.415, 9.601], [4.14, 0.202, 11.64], [8.996, 0.065, 7.187], [2.812, 7.033, 15.082], [5.02, 4.782, 12.082], [0.916, 9.347, 7.788], [8.648, 4.046, 14.608], [5.832, 2.694, 9.786], [6.226, 5.714, 11.578], [6.688, 1.162, 6.3], [1.891, 6.036, 10.506], [2.917, 7.122, 7.396], [0.533, 8.35, 10.69], [1.417, 0.498, 20.436], [1.918, 3.058, 19.999], [9.564, 9.735, 20.045], [7.173, 0.017, 24.788], [6.558, 6.129, 16.625], [7.294, 9.986, 16.252], [9.103, 5.794, 23.148], [3.976, 7.419, 21.248], [6.072, 4.608, 17.946], [10.367, 3.753, 22.406], [9.694, 0.067, 14.959], [8.55, 0.695, 13.518], [3.639, 8.391, 19.576], [3.791, 2.251, 17.793], [3.037, 1.259, 19.41], [9.507, 6.735, 18.863], [0.462, 2.149, 21.374], [5.7, 5.594, 23.657], [9.646, 7.283, 20.99], [6.089, 2.151, 21.71], [7.131, 8.068, 20.683], [4.013, 9.185, 23.616], [7.521, 9.938, 20.134], [10.765, 5.685, 21.878], [8.039, 7.372, 22.442], [4.309, 2.091, 20.688], [9.389, 3.083, 17.456], [5.792, 8.371, 11.553], [7.085, 4.595, 24.631], [10.234, 7.687, 14.944], [0.805, 7.294, 22.912], [5.933, 9.636, 23.597], [6.041, 5.788, 19.961], [8.043, 7.42, 17.224], [7.847, 2.46, 22.698], [10.513, 8.192, 17.676], [1.596, 8.374, 19.902], [6.595, 5.904, 21.908], [2.425, 2.257, 22.532], [9.728, 2.782, 19.905], [3.177, 0.328, 22.36], [6.498, 7.664, 23.768], [2.083, 4.618, 17.412], [9.115, 8.883, 16.235], [6.798, 1.81, 17.507], [6.818, 0.049, 21.98], [5.059, 3.88, 22.634], [4.102, 9.589, 13.891], [3.946, 6.325, 24.16], [3.349, 3.838, 21.555], [4.121, 4.76, 19.818], [0.686, 9.867, 18.688], [8.981, 9.051, 23.059], [10.325, 0.585, 22.503], [4.565, 5.215, 15.956], [9.338, 2.181, 24.737], [8.019, 8.963, 14.048], [2.274, 5.42, 22.125], [4.893, 1.071, 23.184], [0.489, 3.879, 18.55], [7.66, 4.969, 15.468], [8.615, 0.709, 23.618], [9.693, 2.152, 12.446], [10.657, 9.046, 21.796], [8.739, 3.836, 23.833], [2.86, 10.036, 18.225], [7.336, 1.473, 20.096], [6.52, 3.758, 20.394], [2.896, 7.452, 22.915], [1.892, 9.384, 22.664], [10.043, 1.567, 16.362], [2.276, 8.753, 14.082], [9.277, 10.037, 11.946], [7.696, 3.056, 18.908], [9.557, -0.02, 17.499], [1.212, 1.384, 17.809], [8.381, 4.314, 13.003], [4.953, 0.023, 16.326], [5.971, 9.292, 14.766], [10.169, 5.497, 17.476], [4.011, 4.253, 17.847], [3.934, 10.12, 20.598], [0.908, 9.572, 12.822], [2.858, 0.893, 16.327], [0.309, 5.387, 19.86], [7.95, 5.572, 19.246], [4.986, 7.071, 18.631], [6.52, 0.645, 13.576], [1.903, 9.77, 15.67], [10.233, 4.416, 14.738], [1.255, 3.146, 13.66], [0.855, 5.916, 15.797], [4.738, 1.618, 13.357], [6.203, 9.948, 18.64], [9.634, 8.174, 12.997]]}, "run_times": ["melt and quench of 2 cells with the learned potential PET-MAD, 64 runs (167 atoms): 2,313 to 8,141 s each on 4 vCPUs (AMD EPYC, Intel Xeon).", "r²SCAN relaxation, 128 runs (167 atoms): 123 to 738 s each on 16 vCPUs (AMD EPYC, Intel Xeon).", "HSE06 single point, 4 runs (167 atoms): 659 to 696 s each on 16 vCPUs (AMD EPYC)."]}